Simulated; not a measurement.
{"formula": "Sc8C3NS3", "space_group": "R-3m", "property": "Bader charges", "method": {"name": "r²SCAN, with Bader's analysis of an all-electron density by linearised augmented plane waves (LAPW), on the structure that was relaxed by PAW", "program": "The DFT code, after a first analysis in the DFT code", "known_error": "LAPW is used since a first analysis by PAW showed a very flat density between the atoms. There a small change of the density can create, remove or multiply the electrons outside the atoms, and the DFT code warns that even a small error or strain can change an atom's charge by over 1 e. We give no figure for LAPW's own error, and these values are for one functional, one volume and one k-mesh, and for its default basis. A larger basis can still change or remove a faint maximum."}, "notes": ["Sites are numbered by element in the order of the structure's list, and are given only where an element's atoms differ by 0.05 e or more.", "A Bader charge is not an oxidation state: in a salt it's usually smaller, and in an alloy it also counts how the atoms share the space.", "Our own script averages the atoms' charges, and gives any maximum of the density on a bond between two like atoms of a non-metal or metalloid to those atoms.", "Electrons between the atoms, as in an electride, count as an atom's unless the density has a maximum there."], "structure": {"cell": {"a": 6.803, "c": 17.54}, "sites": [["Sc", "6c", 0, 0, 0.2362], ["Sc", "18h", 0.166, 0.834, 0.0975], ["C", "9d", 0.5, 0, 0.5], ["N", "3b", 0, 0, 0.5], ["S", "9e", 0.5, 0, 0]], "relaxed_in": "r²SCAN", "starting_structure": "a calculated one from the Alexandria database"}, "values": {"mean_charges_e": {"Sc": 1.67, "C": -2.24, "N": -1.91, "S": -1.49}, "charges_of_unlike_sites_e": {"Sc1": 1.74, "Sc2": 1.65}, "mean_basin_volumes_Å3": {"Sc": 11.0, "C": 18.3, "N": 15.7, "S": 23.9}, "electrons_outside_the_atoms_per_formula_unit": 0.3}, "ground_state": {"method": "r²SCAN", "program": "dft", "energy_above_hull_meV_per_atom": 16, "magnetic_order": "none"}, "notes_on_the_results": {"notes": ["The density has maxima away from the nuclei, whose 0.30 electrons per formula unit belong to no atom.", "Those maxima are faint: on the way to a nearby nucleus the density falls by at most 0.082%. The charges of a formula unit's atoms add up to the electrons outside the atoms, and so depend on them too.", "No other run in this record confirms LAPW's figures."]}, "run_times": {"this_property": ["r²SCAN single point with Bader charges (15 atoms, 432 k-points): 8 s on 16 vCPUs (AMD EPYC).", "r²SCAN all-electron LAPW single point with Bader charges (15 atoms, 432 k-points): 5.9 min on 4 vCPUs (Intel Xeon).", "Together these used 26 vCPU-minutes."]}}